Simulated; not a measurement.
{"formula": "SmRh2Sn4", "space_group": "Pnma", "property": "Mössbauer parameters", "of": {"nucleus": "119Sn"}, "method": {"name": "r²SCAN", "program": "our DFT code", "known_error": "In our tests its isomer shifts missed 27 measured ones by 0.12 mm/s on average, and its splittings were typically a quarter off, and too large for tin(II)."}, "notes": ["The parameters are for atoms at rest. Velocities are for the γ ray of 23.87 keV. The splitting has the sign of eQVzz, for the excited level's tabulated quadrupole moment Q of −132 mb (Stone, IAEA, INDC(NDS)-0833, 2021). A site's number counts its element's sites in the structure's order.", "The isomer shift is against CaSnO₃ or SnO₂, from the density at the nucleus by a straight line that is fitted to the measured shifts of 27 sites. How well it ranks similar crystals hasn't been tested. Any hyperfine field from the 4f moments of Sm is left out.", "Spin–orbit coupling is left out, which can move the gradients at and beside Sn. In our tests it moved some heavy elements' by next to nothing, and Bi's in Bi₂Se₃ by over half.", "The remaining notes are on the crystal's structure and ground state.", "Sm is calculated as trivalent, with its 4f electrons held in the core, so their moment and levels are left out. Its PAW file is pslibrary's, regenerated with an added f projector that was set by agreement with VASP.", "The ground state's values with spin–orbit coupling are our DFT code's without it, plus the changes that VASP finds in r²SCAN, since our DFT code can't add it with our PAW files that hold 4f electrons in the core."], "values": {"sites": {"Sn1": {"isomer_shift_mm_per_s": 1.85, "quadrupole_splitting_mm_per_s": 0.63, "Vzz_1e21_V_per_m2": -7.63, "asymmetry": 0.08, "Vzz_axis": "at 18° to its shortest bond (to Rh)"}, "Sn2": {"isomer_shift_mm_per_s": 1.85, "quadrupole_splitting_mm_per_s": -1.28, "Vzz_1e21_V_per_m2": 15.3, "asymmetry": 0.26, "Vzz_axis": "at 86° to its shortest bond (to Rh)"}, "Sn3": {"isomer_shift_mm_per_s": 1.74, "quadrupole_splitting_mm_per_s": -0.58, "Vzz_1e21_V_per_m2": 6.96, "asymmetry": 0.24, "Vzz_axis": "towards a neighbouring Rh"}, "Sn4": {"isomer_shift_mm_per_s": 1.9, "quadrupole_splitting_mm_per_s": -1.34, "Vzz_1e21_V_per_m2": 15.9, "asymmetry": 0.26, "Vzz_axis": "at 90° to its shortest bond (to Rh)"}}, "mean_isomer_shift_mm_per_s": 1.84}, "structure": {"cell": {"a": 18.411, "b": 4.454, "c": 7.225}, "sites": [["Sm", "4c", 0.1422, 0.25, 0.004], ["Rh", "4c", 0.213, 0.25, 0.5189], ["Rh", "4c", 0.4658, 0.25, 0.7519], ["Sn", "4c", 0.0668, 0.25, 0.4765], ["Sn", "4c", 0.3047, 0.25, 0.2257], ["Sn", "4c", 0.3184, 0.25, 0.8041], ["Sn", "4c", 0.4676, 0.25, 0.3702]], "relaxed_in": "r²SCAN", "starting_structure": "a calculated one from the Materials Project"}, "ground_state": {"method": "r²SCAN", "program": "our DFT code", "energy_above_hull_meV_per_atom": 0, "magnetic_order_without_4f_moments": "none"}, "notes_on_the_results": {"notes": ["By Löwdin's projections, Sn1's valence shell holds 1.41 s and 2.51 p electrons, of which the p orbital along the axis of Vzz holds 0.87 electrons, and the two across it 0.82 each on average; Sn2's valence shell holds 1.36 s and 2.69 p electrons, of which the p orbital along the axis of Vzz holds 0.80 electrons, and the two across it 0.94 each on average; Sn4's valence shell holds 1.36 s and 2.67 p electrons, of which the p orbital along the axis of Vzz holds 0.79 electrons, and the two across it 0.94 each on average. These counts move charge from anions to cations, so they compare only between sites with like neighbours, and to about 0.03 electron. In our tests an imbalance of under 0.2 electron followed the gradient poorly. In a few test crystals an s electron was worth about +3.6 mm/s of shift, and a p electron −0.4."]}, "run_times": {"this_property": ["Our DFT code, r²SCAN single point with electric field gradients, 2 runs (28 atoms): 38 s (100 k-points) and 42 s (160 k-points) on 16 vCPUs (AMD EPYC).", "Our DFT code, r²SCAN single point (28 atoms, 160 k-points): 55 s on 16 vCPUs (AMD EPYC).", "Together these used 36 vCPU-minutes."]}}